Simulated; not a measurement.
{"formula": "CuTeF6", "space_group": "P-1", "property": "orbital make-up of the electronic states", "method": {"name": "r²SCAN+U (U = 3 eV on Cu), with Löwdin's projections of the states", "program": "our DFT code", "known_error": "In our tests on eleven compounds of Cr to Ni, VASP's U, which acts on other orbitals than our DFT code's, gave the d states 1 to 9 points more of the valence edge, in one made the lowest empty state another band's, and moved the d states' centre up by up to 0.4 eV and the anion's p down by up to 0.6 in the five where those were compared, while another choice of orbitals often changes a share by 10 to 60% of itself."}, "notes": ["Our DFT code projects the states on free atoms' orbitals, made orthogonal by Löwdin's method, and our own script averages over energy, so counts and shares are approximate.", "A shell's centre is the mean energy of the middle 80% of its filled states, over all its element's atoms, and its marks are the means around their 10% and 90% points. Its count includes its share of the bonds, so a formally empty shell has one too.", "What a shell has below the lowest energy that is counted, as in the 2s bands of N, O and F, is left out, so its count can be short.", "Energies are from the valence-band top, and states are counted down to −12 eV, or −17 for Te 5s. A shell may have gaps between its marks, so its centre is a mean and needn't be a level. Weight in a distant band can pull a mark far out, and the centre too.", "The U lowers the filled states of the shell that it acts on and raises the empty ones, so these figures depend on its size.", "The shares of the highest filled and the lowest empty state are means over any states that are degenerate with them. Those within 0.3 eV can differ, since a flatter band nearby can outweigh that state.", "The rest of the states lies in shells that aren't named, such as most elements' outer s, or in no orbital, as between the atoms. Most metals' empty p shells aren't projected on, so their neighbours' counts and shares take in part of that weight.", "These states are calculated without spin–orbit coupling, which would split Te 5p.", "The remaining notes are on the crystal's structure and ground state.", "In our tests on five chlorides and bromides, the gap in r²SCAN with a U was up to 1.5 eV too narrow. We have tested no fluoride, whose gap may be several eV too narrow.", "r²SCAN+U can choose the wrong magnetic order, or give one to a crystal that really has none.", "With a U, an order of the d orbitals can distort a crystal far more than it really does."], "caution": "The crystal's structure or ground state is in some doubt; see the notes after the results.", "structure": {"cell": {"a": 5.148, "b": 5.263, "c": 5.566, "alpha": 63.34, "beta": 64.61, "gamma": 60.79}, "sites": [["Cu", "1a", 0, 0, 0], ["Te", "1h", 0.5, 0.5, 0.5], ["F", "2i", 0.1182, 0.3817, 0.75], ["F", "2i", 0.2352, 0.893, 0.2406], ["F", "2i", 0.3883, 0.7536, 0.7485]], "relaxed_in": "r²SCAN+U (U = 3 eV on Cu)", "starting_structure": "a calculated one from the Alexandria database"}, "values": {"filled_shells": {"Cu 3d": {"electrons_per_atom": 9.1, "centre_eV": -3.95, "lower_mark_eV": -6.2, "upper_mark_eV": -2.0}, "Te 5s": {"electrons_per_atom": 1.8, "centre_eV": -8.36, "lower_mark_eV": -11.6, "upper_mark_eV": -0.4}, "Te 5p": {"electrons_per_atom": 1.3, "centre_eV": -6.54, "lower_mark_eV": -7.4, "upper_mark_eV": -4.1}, "F 2p": {"electrons_per_atom": 5.6, "centre_eV": -4.28, "lower_mark_eV": -6.8, "upper_mark_eV": -2.6}}, "shares_within_0.3_eV_of_the_valence_band_top_percent": {"F 2p": 59, "Te 5s": 24, "Cu 3d": 15, "the rest": 2}, "shares_within_0.3_eV_of_the_conduction_band_bottom_percent": {"Cu 3d": 77, "F 2p": 15, "Te 5p": 4, "Te 5s": 2, "the rest": 4}, "shares_of_the_highest_filled_state_percent": {"F 2p": 60, "Te 5s": 24, "Cu 3d": 15, "the rest": 1}, "shares_of_the_lowest_empty_state_percent": {"Cu 3d": 80, "F 2p": 12, "Te 5p": 4, "the rest": 5}}, "ground_state": {"method": "r²SCAN+U", "program": "our DFT code", "energy_above_hull_meV_per_atom": 119, "magnetic_order": "antiferromagnetic"}, "notes_on_the_results": {"notes": ["The remaining notes are on the crystal's structure and ground state.", "The crystal's relaxation began in space group R-3 with 8 atoms in the primitive cell, and didn't keep that symmetry.", "The electrons with a U may settle in several states, and this is the lowest that a search found in this cell."]}, "run_times": {"this_property": ["Our DFT code, r²SCAN+U single point with density of states (16 atoms, 108 k-points, 1,008-point k-mesh for the density of states, spin-polarised): 71 s on 16 vCPUs (AMD EPYC)."]}}